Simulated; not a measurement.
{"formula": "SrCaSi", "space_group": "Pnma", "property": "pair of antisites", "of": {"defect": "Ca and Sr on each other's sites", "charge": 0}, "method": {"name": "r²SCAN supercell, relaxed in a fixed cell", "program": "dft", "known_error": "It wasn't checked against measurement; in our tests larger cells changed it by up to 0.52 eV, and may change it by more where the two atoms aren't neighbours or leave their sites."}, "notes": ["Two nearby atoms of unlike elements, from among Ca, Si and Sr, were exchanged in a supercell of 72 atoms that repeats every 12.2 Å, and all atoms were relaxed in the fixed cell.", "Only the neutral defect was calculated, though in a crystal with a gap a charged one may cost less."], "values": {"energy_to_exchange_two_nearby_atoms_eV": 0.39}, "structure": {"cell": {"a": 8.098, "b": 4.933, "c": 9.097}, "sites": [["Sr", "4c", 0.0222, 0.25, 0.1794], ["Ca", "4c", 0.1475, 0.25, 0.5744], ["Si", "4c", 0.2681, 0.25, 0.895]], "relaxed_in": "r²SCAN", "starting_structure": "a measured one from the Crystallography Open Database"}, "ground_state": {"method": "r²SCAN", "program": "dft", "energy_above_hull_meV_per_atom": 0, "magnetic_order": "none"}, "notes_on_the_results": {"notes": ["The cheapest pair that stays exchanged is Ca–Sr (3.60 Å), whose exchange takes 0.39 eV.", "The mean distance to the atoms that were nearest to each site goes from 3.06 to 3.14 Å with Sr on Ca's site (4 Si) and from 3.51 to 3.51 Å with Ca on Sr's site (1 Sr, 1 Ca and 5 Si, which end at 3.11 to 3.68 Å). Those atoms are each site's nearest before the swap, and needn't be so afterwards.", "The crystal's gap in r²SCAN is 0.69 eV, and the swap leaves no level deep in it, and no free electrons or holes.", "A learned potential (PET-OMat) gave DFT its first guesses, and found no other low minimum by pushing the atoms around this pair, leaving aside any in which it goes back. Also relaxed: Ca–Sr (3.76 Å), at the same energy; Ca–Sr (3.81 Å), at the same energy; Ca–Sr (3.73 Å), at the same energy; Ca–Si (3.08 Å), 4.50 eV higher; Si–Sr (4.39 Å), 6.13 eV higher; Ca–Si (5.03 Å), 6.24 eV higher. Si–Sr (3.58 Å), Si–Sr (3.47 Å), Ca–Si (3.04 Å), Si–Sr (3.26 Å) and Ca–Si (3.09 Å) don't count, since on relaxing one of the two atoms goes back to its own site.", "The remaining notes are on the crystal's structure and ground state.", "At its size, the gap in r²SCAN is typically 20 to 40% too narrow, by our tests, and can be under half the real one."]}, "run_times": {"this_property": ["The learned potential PET-OMat, relaxations of a supercell with an antisite pair, 2 runs (72 atoms): 61 s (2 defect positions) and 69 s (10 defect positions) on 16 vCPUs (AMD EPYC).", "r²SCAN relaxation in a fixed cell, 22 runs (72 atoms, 8 k-points): from 42 s (4 steps) to 5.6 min (30 steps) on 16 vCPUs (AMD EPYC), summing to 53 min.", "r²SCAN single point, 34 runs (72 atoms): from 70 s (8 k-points, spin-polarised) to 4.1 min (3×3×3 k-mesh, spin-polarised) on 16 vCPUs (AMD EPYC), summing to 68 min.", "r²SCAN single point, 2 runs (12 atoms): 9 s (48 k-points) and 16 s (162 k-points) on 4 vCPUs (AMD EPYC).", "Together these used 33 vCPU-hours.", "Its runs, timed or not, include those on the perfect crystal."]}}